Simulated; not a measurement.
{"formula": "Sc6OsZn5", "space_group": "Cmmm", "property": "optical response and colour of a metal", "method": {"name": "r²SCAN", "program": "dft", "known_error": "In our tests on 21 metals, its reflectance near 633 nm missed the measured one by 4 percentage points in the median, but by 19 to 28 in copper, TiN and AuAl₂, and in an earlier test by 38 in VN."}, "notes": ["The spectrum is that of independent particles, without local fields or spin–orbit coupling. The free electrons' damping isn't calculated, but taken as 0.1 eV. The transitions between bands are smeared by 0.1 eV, and their lifetimes, which would smooth peaks and dips, are left out.", "A reflectance is a flat surface's at normal incidence, and the colour is that of its mirror reflection in daylight. They and ε are means over polarisations. The film is free-standing and has that mean ε, and the sunlight is AM1.5G. The sphere is far smaller than the wavelength, and a value for a range is a mean over photon energy.", "The lowest plasmon is taken as the first energy at which ε₁ rises through zero with an ε₂ under 2, or under 5 if that zero is sharp. The strongest peak of energy loss can lie far higher. Over 8 eV ε₁ often grazes zero, so the plasmon can be many eV wide, and another zero could have counted. Its energy hasn't been tested against measurement."], "structure": {"cell": {"a": 4.658, "b": 13.972, "c": 6.667}, "sites": [["Sc", "4k", 0, 0, 0.2396], ["Sc", "8n", 0, 0.3376, 0.2433], ["Os", "2b", 0.5, 0, 0], ["Zn", "2c", 0.5, 0, 0.5], ["Zn", "4i", 0, 0.1664, 0], ["Zn", "4j", 0, 0.1671, 0.5]], "relaxed_in": "r²SCAN", "starting_structure": "a calculated one from the Alexandria database"}, "values": {"unscreened_plasma_energy_of_free_electrons_eV": 3.5, "least_unscreened_plasma_energy_over_polarisations_eV": 3.34, "polarisation_of_plasmon_and_onset": "along a", "lowest_plasmon_eV": 13.58, "interband_onset_eV": null, "reflectance_percent": {"450 nm": 49, "550 nm": 48, "633 nm": 46, "650 nm": 46}, "permittivity_at_633_nm": {"ε1": 6.8, "ε2": 17}, "interband_ε2": {"0.5 eV": 48, "0.75 eV": 19, "1 eV": 10, "1.25 eV": 8.6, "1.5 eV": 11, "2 eV": 17, "3 eV": 13, "5 eV": 8.8}, "colour_CIELAB": {"L*": 75, "a*": -1, "b*": -1, "C*": 2}, "sunlight_absorbed_by_an_opaque_piece_percent": 49, "daylight_through_a_10_nm_film_percent": 25, "width_of_hyperbolic_range_eV": 0.0, "absorption_of_a_small_sphere_in_water_um2_per_um3": {"400 to 700 nm": 14, "700 to 1350 nm": 8.8}, "mean_interband_ε2_from_800_to_2500_nm": 16}, "ground_state": {"method": "r²SCAN", "program": "dft", "energy_above_hull_meV_per_atom": 0, "magnetic_order": "none"}, "notes_on_the_results": {"notes": ["The free electrons' plasma energy is 3.50 eV (3.7 along a, 3.3 along b and 3.4 along c). The plasmon is given for light polarised along a, where the crystal conducts best. That polarisation's ε₁ first rises through zero at 1.29 eV, but with an ε₂ of 7.8 that is too damped to count as a plasmon. The lowest zero that is sharp, or has little loss, is the plasmon at 13.58 eV.", "Up to 8 eV, the mean ε₂ of the transitions between bands has a local peak of 18 at 2.2 eV. For light polarised along a, the ε₂ of the transitions between bands is already over 1 at 0.3 eV, the lowest energy that is looked at, so no onset is given. A clear window, in which it stays under 1 just above the plasmon, is looked for only where the plasmon lies under 5 eV.", "Between 0.5 and 5 eV, a small sphere of it in water absorbs with its most prominent peak at 1.21 eV, where its cross-section for each volume is 13 μm² per μm³ and ε is −3.7 + 8.4i for the polarisation that absorbs most. By 5 eV that cross-section has risen further, to 61. The sphere's plasmon needs ε₁ near −3.5 and a small ε₂.", "From 2.69 eV to 3.07 eV, ε₁ is negative for one polarisation and positive for another, and that is the widest of several such stretches. But to count as hyperbolic it has to be larger in size than ε₂ in both, and no such range is 0.05 eV wide. Within that stretch it comes nearest at 2.88 eV, where ε is −1.2 + 14i along a, −0.28 + 14i along b and 2.0 + 14i along c."]}, "run_times": {"this_property": ["r²SCAN single point with independent-particle optics (12 atoms, 320 k-points, 80-point k-mesh for the optics, 172 bands, k·p interpolation between the k-points): 2.5 min on 4 vCPUs (Intel Xeon)."]}}